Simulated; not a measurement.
{"formula": "LaNiCuAl", "space_group": "R3m", "property": "surface energy and work function", "of": {"face": "(1 0 -1 1)", "terminations": ["half a plane of Al, with Ni at 1.13 Å beneath it as cut", "half a plane of Al, with Cu at 1.06 Å beneath it as cut"]}, "method": {"name": "r²SCAN on a slab", "program": "dft", "known_error": "In our r²SCAN tests, work functions were 0.2 eV too low on average and up to 0.7 (37 faces of 16 crystals), and five elements' mean surface energies within 21% of measurement; compounds' are untested."}, "notes": ["The slab has no spin, so any moment that Ni would take up at the face is left out.", "The surface stress is rough: in our test on one face of a metal, it went from 0.8 to 1.9 N/m with the mesh and the thickness.", "The cut leaves half of one plane on each side, and a face that ends in a whole plane can have very different values.", "The cut breaks 13.9 La–Al (3.40 to 3.55 Å), 7.0 Cu–Al (2.51 Å), 7.0 Ni–Al (2.46 Å), 4.6 La–Cu (3.18 Å), 4.6 La–Ni (3.23 Å) and 4.6 Ni–Cu (2.57 Å) bonds per nm², for the two new faces together.", "The slab's two sides differ, so its energy and stress are their means, and any pair of numbers is in the order of the terminations.", "The slab is bare and stoichiometric. A learned potential (PET-OMat) chose its cut and starting positions, from which r²SCAN relaxed it, with its middle held. A reconstruction may have been missed, and no other thickness was tried."], "structure": {"cell": {"a": 4.244, "c": 14.762}, "sites": [["La", "3a", 0, 0, 0], ["Ni", "3a", 0, 0, 0.1902], ["Cu", "3a", 0, 0, 0.8037], ["Al", "3a", 0, 0, 0.5073]], "relaxed_in": "r²SCAN", "starting_structure": "a calculated one from the Alexandria database", "slab": {"atoms": 32, "thickness_A": 14.3, "surface_cell": {"a": 4.24, "b": 10.14, "gamma": 90.0}}}, "values": {"mean_surface_energy_J_per_m2": 1.46, "work_function_eV": [3.9, 4.01], "mean_tensile_surface_stress_averaged_over_directions_N_per_m": 1.1, "outer_atoms_move_out_from_slab_middle_A": [{"Al": -0.19}, {"Al": -0.21}]}, "ground_state": {"method": "r²SCAN", "program": "dft", "energy_above_hull_meV_per_atom": 23, "magnetic_order": "none"}, "notes_on_the_results": {"notes": ["Another cut of this face gives 1.44 J/m², as the mean of its two sides."]}, "run_times": {"this_property": ["The learned potential PET-OMat, first guess at the structure, which DFT may not use (4 atoms): 12 s on 4 vCPUs (AMD EPYC).", "The learned potential PET-OMat, screening and relaxations of candidate slabs, 3 runs (at most 112 atoms): from 37 s (1 face) to 2.8 min (13 faces) on 16 vCPUs, summing to 4.0 min.", "r²SCAN relaxation in a fixed cell, 5 runs (cell with vacuum): from 21 s (12 atoms, 81 k-points, 5 steps) to 2.3 min (32 atoms, 36 k-points, 5 steps) on 16 vCPUs, summing to 4.7 min.", "r²SCAN single point, 5 runs: from 70 s (12 atoms, 169 k-points, cell with vacuum) to 3.5 min (4 atoms, 3,211 k-points) on 4 vCPUs, summing to 10 min.", "r²SCAN single point, 4 runs: from 48 s (8 atoms, 1,482 k-points) to 3.3 min (32 atoms, 78 k-points, cell with vacuum) on 16 vCPUs, summing to 6.2 min.", "Together these used 4.6 vCPU-hours.", "These runs were for 5 cuts of its faces together."]}}